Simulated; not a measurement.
{"property": "how strain changes a point defect's energies", "host": "rock-salt TaC", "formula": "TaC", "defect": "Rh on a site of Ta", "symbol": "Rh_Ta", "method": "Plane-wave PAW DFT, in a supercell of 128 sites with 6×6×6 k-points, Methfessel–Paxton smearing of 0.2 eV and the defect's own symmetry, at 0 K and without vibrations, dispersion or spin–orbit coupling. It started on that site and was rattled and relaxed, and no other site was searched. PBEsol relaxed the atoms to 0.005 eV/Å without strain, and to 0.01 at each strain of the series. r²SCAN and RPBE each moved the atoms again, without strain. Each method has its own lattice and elastic constants, and its cutoff's middle is 390 eV in PBEsol, 450 eV in r²SCAN and 390 eV in RPBE. Each relaxed cell was searched for lower electronic states of that symmetry. A strained one starts from the unstrained structure and magnetic order, so another form may come lower under strain. Dipoles come from the stress less the perfect supercell's, averaged over the defect's own symmetry.", "known_error": "On about 4×4×4 k-points the main method (PBEsol, or RPBE in Fe, Co and Ni) missed 63 measured volumes of solutes and vacancies in elemental metals by just over 25% of their mean size on average, with every clear sign right, which narrowly fails a mark that was set beforehand. It was worst in iron and for both vacancies that were checked, whose contractions came out about twice the measured ones. No compound was checked. The series' departures from straight lines depend on the k-mesh, and are unsure.", "definitions": "Strain and stress are positive in tension. The conventional cell's a lies along x and its b in the plane of x and y, and tensors are listed as xx, yy, zz, yz, xz and xy. The elastic dipole is minus the formation energy's slope in the strain, with the atoms' chemical potentials fixed. The relaxation volume is that energy's slope in the pressure, where 1 Å³ is 6.24 meV/GPa. It's the crystal's change of volume at a fixed number of sites. An atom's listed neighbours are only its nearest, and may leave out bonds that are over about a tenth longer. Under biaxial strain the crystal is a film on the named plane with a free face, and under uniaxial stress a bar along the named direction with free sides, both by linear elasticity.", "notes": [], "host_crystal": {"space_group": "Fm-3m", "a_b_c_Å": {"PBEsol": [4.439, 4.439, 4.439], "r²SCAN": [4.462, 4.462, 4.462], "RPBE": [4.495, 4.495, 4.495]}, "volume_per_atom_Å3": {"PBEsol": 10.93, "r²SCAN": 11.1, "RPBE": 11.36}, "bulk_modulus_GPa": {"PBEsol": 341, "r²SCAN": 336, "RPBE": 310}, "elastic_constants_in_PBEsol_GPa": {"C11": 774, "C12": 125, "C44": 185}}, "structure_in_PBEsol": {"point_group_within_0.04_Å": "m-3m", "in_words": "One Rh has 6 C at 2.22 Å, and lies on a site of Ta, which in the perfect crystal has 6 neighbours at a mean 2.22 Å.", "nearest_atoms_Å": ["Rh 0.00 0.00 0.00", "C 2.22 0.00 0.00", "C 0.00 0.00 -2.22", "C 0.00 0.00 2.22", "C 0.00 -2.22 0.00", "C 0.00 2.22 0.00", "C -2.22 0.00 0.00"]}, "Bader_charges_and_volumes_in_PBEsol": "Rh +0.51 e and 12.6 Å³; the perfect host's C -1.86 e and 10.9 Å³; the perfect host's Ta +1.86 e and 10.9 Å³", "elastic_dipole_eV": {"PBEsol": [-2.0, -2.0, -2.0, 0.0, 0.0, 0.0], "r²SCAN": [-1.3, -1.3, -1.3, 0.0, 0.0, 0.0], "RPBE": [-1.2, -1.2, -1.2, 0.0, 0.0, 0.0]}, "relaxation_volume_Å3": {"PBEsol": -1.0, "r²SCAN": -0.6, "RPBE": -0.6}, "slopes_of_the_formation_energy": {"meV_per_%_of_biaxial_strain": {"(0 0 1)": {"PBEsol": 34, "r²SCAN": 22, "RPBE": 19}}, "meV_per_%_of_strain_under_uniaxial_stress": {"[1 0 0]": {"PBEsol": 15, "r²SCAN": 9, "RPBE": 8}}}, "agreement_of_the_methods": "Each of the defect's volumes and slopes has 3 methods. Of the 3 that aren't close to zero, they agree on every sign, and their range is a median 44% of the largest size.", "series_in_PBEsol": {"hydrostatic_pressure": {"volume_change_%": [-1.5, 0.0, 1.5], "pressure_GPa": [5.29, 0.0, -4.95], "defect": {"change_in_formation_energy_meV": [-33, 0, 28], "mean_distance_from_Rh_to_its_6_nearest_C_Å": [2.203, 2.216, 2.229]}}, "biaxial_strain_on_(0 0 1)": {"strain_%": [-2.0, -1.0, 0.0, 1.0, 2.0], "stress_GPa": [-19.39, -9.12, 0.0, 8.07, 15.18], "volume_change_per_unit_strain": 1.68, "defect": {"change_in_formation_energy_meV": [-115, -44, 0, 25, 31], "mean_distance_from_Rh_to_its_6_nearest_C_Å": [2.191, 2.203, 2.216, 2.231, 2.247]}}, "uniaxial_stress_along_[1 0 0]": {"strain_%": [-1.0, 0.0, 1.0], "stress_GPa": [-7.78, 0.0, 7.0], "volume_change_per_unit_strain": 0.72, "defect": {"change_in_formation_energy_meV": [-19, 0, 9], "mean_distance_from_Rh_to_its_6_nearest_C_Å": [2.211, 2.216, 2.223]}}}, "run_times": ["PBEsol relaxation, in the DFT code (128 atoms): 61 s on 32 vCPUs (AMD EPYC 9755).", "PBEsol relaxation and search for lower states of the perfect supercell, in the DFT code (128 atoms): 142 s on 32 vCPUs (Intel Xeon).", "PBEsol relaxation and search for lower states, in the DFT code (128 atoms): 579 s on 32 vCPUs (AMD EPYC 9755).", "PBEsol relaxations and searches for lower states under strain of the perfect supercell, in the DFT code, 3 runs (128 atoms): 517 to 1,836 s each on 32 vCPUs (AMD EPYC, Intel Xeon).", "PBEsol relaxations and searches for lower states under strain, in the DFT code, 3 runs (128 atoms): 1,043 to 6,587 s each on 32 vCPUs (AMD EPYC, Intel Xeon).", "r²SCAN relaxation and search for lower states of the perfect supercell, in the DFT code (128 atoms): 193 s on 32 vCPUs (AMD EPYC).", "r²SCAN relaxation and search for lower states, in the DFT code (128 atoms): 4,923 s on 32 vCPUs (Intel Xeon).", "RPBE relaxation and search for lower states of the perfect supercell, in the DFT code (128 atoms): 167 s on 32 vCPUs (Intel Xeon).", "RPBE relaxation and search for lower states, in the DFT code (128 atoms): 617 s on 32 vCPUs (Intel Xeon)."]}